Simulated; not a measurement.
{"material": "amorphous Be₀.₉Ba₀.₁O₁ on 4H-SiC", "family": "amorphous insulators on GaN and silicon carbide", "design": {"channel": "4H-SiC", "host": "Be", "guest": "Ba", "share": 0.1, "nitrogen": 0}, "what": "one periodic stack of amorphous Be₀.₉Ba₀.₁O₁ and 4H-SiC(0001), with two interfaces", "formula": "Ba7Be59C120H24O78Si120", "method": "Quenched from the melt with the learned potential PET-MAD, and partly relaxed in r²SCAN with the channel's inner planes held. The barriers use this stack's line-up, HSE06 edges for the channel, and dielectric-dependent PBE0 edges for the vibrating glass. The channel is two mirrored halves, whose backs are capped with hydrogen and face each other across a gap.", "check_against_measurements": {"summary": "Barriers for holes were compared with 18 photoemission values from three groups, mostly of simple oxides on GaN. A change of insulator within one group's values was 0.63 eV off, against 1.03 eV for predicting no change, but among the metal oxides alone it was hardly better than predicting no change. Barriers for electrons failed the same check (1.6 eV off, no better than no change), and oxynitrides, the interface's own dipole and the other properties are unchecked.", "properties": {"barrier for holes": {"bar": "missed, with an error in a change of 0.63 eV, where 0.5 was allowed and predicting no change gives 1.03", "least_change_taken_as_resolved": "0.65 eV"}}, "failed": {"barrier for electrons": "an error in a change of 1.63 eV, against a bar of 0.50 and 1.60 for predicting no change"}}, "known_limit": "Against 12 measured cases on GaN and SiC, ten of this method's conduction edges were within about 0.8 eV, as often high as low. MgO's was about 3 eV too low, and that of an oxide of Al and Ti 1.5 eV too high. So a change in the barrier for electrons between insulators was no better than predicting none.", "caveats": ["By our own rule, a cell is partly crystallised if its cations' strongest Bragg peak is over half a perfect crystal's. Glassy ones have 0.15 to 0.4 of it, and some lie between.", "The hybrid's gaps of these glasses can miss those of real films by about 2 eV either way. Silica's is 9.9 eV against a measured 8.9 (Afanas'ev and Stesmans, 2000), and MgO's barriers on GaN are 2.3 eV for holes and 0.1 for electrons, against a measured 1.2 and 2.8 (Supardan and colleagues, 2019)."], "quench_ps": 14.4, "partly_crystallised": false, "strongest_bragg_peak_of_the_cations": 0.148, "barriers_ev": {"electrons": 1.335, "holes": 2.959}, "r2scan_gap_at_one_k_point_ev": 3.012, "largest_force_left_ev_angstrom": 0.034, "structure_from_learned_potential": {"lattice_angstrom": [[9.228, 5.328, 0.0], [-9.228, 5.328, 0.0], [0.0, 0.0, 45.045]], "sites_fractional": [["Si", 0.0005, 0.5072, 0.6087], ["Si", 0.1643, 0.8366, 0.6079], ["Si", 0.9914, 0.0009, 0.6056], ["Si", 0.1667, 0.3349, 0.6092], ["Si", 0.3358, 0.6654, 0.6086], ["Si", 0.3294, 0.1624, 0.6088], ["Si", 0.494, 0.4901, 0.6098], ["Si", 0.6647, 0.8371, 0.6074], ["Si", 0.4951, 0.9921, 0.6083], ["Si", 0.6619, 0.3267, 0.6096], ["Si", 0.8359, 0.6713, 0.6097], ["Si", 0.8302, 0.1686, 0.6087], ["C", 0.1689, 0.6704, 0.5948], ["C", 0.3318, 0.999, 0.5945], ["C", 0.1644, 0.1665, 0.595], ["C", 0.3332, 0.498, 0.5945], ["C", 0.4979, 0.8308, 0.593], ["C", 0.4977, 0.3286, 0.5946], ["C", 0.664, 0.6645, 0.5972], ["C", 0.8287, 0.0032, 0.5926], ["C", 0.6625, 0.1635, 0.5948], ["C", 0.8288, 0.4995, 0.5959], ["C", 0.9977, 0.8349, 0.5933], ["C", 0.9993, 0.3367, 0.5958], ["Si", 0.1674, 0.6675, 0.5527], ["Si", 0.3331, 0.9997, 0.5525], ["Si", 0.1668, 0.1671, 0.5527], ["Si", 0.3336, 0.4997, 0.5527], ["Si", 0.4995, 0.8329, 0.552], ["Si", 0.4997, 0.3324, 0.5528], ["Si", 0.666, 0.6657, 0.5534], ["Si", 0.8321, 0.0007, 0.5517], ["Si", 0.6658, 0.166, 0.5527], ["Si", 0.8321, 0.4998, 0.5532], ["Si", 0.9995, 0.8332, 0.552], ["Si", 0.0001, 0.3341, 0.5531], ["C", 0.1667, 0.5, 0.5386], ["C", 0.3333, 0.8333, 0.5386], ["C", 0.1667, 1.0, 0.5386], ["C", 0.3333, 0.3333, 0.5386], ["C", 0.5, 0.6667, 0.5386], ["C", 0.5, 0.1667, 0.5386], ["C", 0.6667, 0.5, 0.5386], ["C", 0.8333, 0.8333, 0.5386], ["C", 0.6667, 1.0, 0.5386], ["C", 0.8333, 0.3333, 0.5386], ["C", 0.0, 0.6667, 0.5386], ["C", 0.0, 0.1667, 0.5386], ["Si", 0.1667, 0.5, 0.4966], ["Si", 0.3333, 0.8333, 0.4966], ["Si", 0.1667, 1.0, 0.4966], ["Si", 0.3333, 0.3333, 0.4966], ["Si", 0.5, 0.6667, 0.4966], ["Si", 0.5, 0.1667, 0.4966], ["Si", 0.6667, 0.5, 0.4966], ["Si", 0.8333, 0.8333, 0.4966], ["Si", 0.6667, 1.0, 0.4966], ["Si", 0.8333, 0.3333, 0.4966], ["Si", 0.0, 0.6667, 0.4966], ["Si", 0.0, 0.1667, 0.4966], ["C", 0.1667, 0.6667, 0.4826], ["C", 0.3333, 0.0, 0.4826], ["C", 0.1667, 0.1667, 0.4826], ["C", 0.3333, 0.5, 0.4826], ["C", 0.5, 0.8333, 0.4826], ["C", 0.5, 0.3333, 0.4826], ["C", 0.6667, 0.6667, 0.4826], ["C", 0.8333, 0.0, 0.4826], ["C", 0.6667, 0.1667, 0.4826], ["C", 0.8333, 0.5, 0.4826], ["C", 0.0, 0.8333, 0.4826], ["C", 0.0, 0.3333, 0.4826], ["Si", 0.1667, 0.6667, 0.4407], ["Si", 0.3333, 0.0, 0.4407], ["Si", 0.1667, 0.1667, 0.4407], ["Si", 0.3333, 0.5, 0.4407], ["Si", 0.5, 0.8333, 0.4407], ["Si", 0.5, 0.3333, 0.4407], ["Si", 0.6667, 0.6667, 0.4407], ["Si", 0.8333, 0.0, 0.4407], ["Si", 0.6667, 0.1667, 0.4407], ["Si", 0.8333, 0.5, 0.4407], ["Si", 0.0, 0.8333, 0.4407], ["Si", 0.0, 0.3333, 0.4407], ["C", 1.0, 0.5, 0.4268], ["C", 0.1667, 0.8333, 0.4268], ["C", 0.0, 0.0, 0.4268], ["C", 0.1667, 0.3333, 0.4268], ["C", 0.3333, 0.6667, 0.4268], ["C", 0.3333, 0.1667, 0.4268], ["C", 0.5, 0.5, 0.4268], ["C", 0.6667, 0.8333, 0.4268], ["C", 0.5, 1.0, 0.4268], ["C", 0.6667, 0.3333, 0.4268], ["C", 0.8333, 0.6667, 0.4268], ["C", 0.8333, 0.1667, 0.4268], ["Si", 1.0, 0.5, 0.3848], ["Si", 0.1667, 0.8333, 0.3848], ["Si", 0.0, 0.0, 0.3848], ["Si", 0.1667, 0.3333, 0.3848], ["Si", 0.3333, 0.6667, 0.3848], ["Si", 0.3333, 0.1667, 0.3848], ["Si", 0.5, 0.5, 0.3848], ["Si", 0.6667, 0.8333, 0.3848], ["Si", 0.5, 1.0, 0.3848], ["Si", 0.6667, 0.3333, 0.3848], ["Si", 0.8333, 0.6667, 0.3848], ["Si", 0.8333, 0.1667, 0.3848], ["C", 0.1667, 0.6667, 0.3708], ["C", 0.3333, 0.0, 0.3708], ["C", 0.1667, 0.1667, 0.3708], ["C", 0.3333, 0.5, 0.3708], ["C", 0.5, 0.8333, 0.3708], ["C", 0.5, 0.3333, 0.3708], ["C", 0.6667, 0.6667, 0.3708], ["C", 0.8333, 0.0, 0.3708], ["C", 0.6667, 0.1667, 0.3708], ["C", 0.8333, 0.5, 0.3708], ["C", 0.0, 0.8333, 0.3708], ["C", 0.0, 0.3333, 0.3708], ["H", 0.1667, 0.6667, 0.347], ["H", 0.3333, 0.0, 0.347], ["H", 0.1667, 0.1667, 0.347], ["H", 0.3333, 0.5, 0.347], ["H", 0.5, 0.8333, 0.347], ["H", 0.5, 0.3333, 0.347], ["H", 0.6667, 0.6667, 0.347], ["H", 0.8333, 0.0, 0.347], ["H", 0.6667, 0.1667, 0.347], ["H", 0.8333, 0.5, 0.347], ["H", 0.0, 0.8333, 0.347], ["H", 0.0, 0.3333, 0.347], ["Si", 0.0078, 0.5048, 0.9966], ["Si", 0.1658, 0.8402, 0.001], ["Si", 0.9942, 0.003, 0.0015], ["Si", 0.1685, 0.3382, 0.9991], ["Si", 0.3387, 0.6704, 0.9985], ["Si", 0.3331, 0.1693, 0.0001], ["Si", 0.5066, 0.505, 0.999], ["Si", 0.6645, 0.837, 0.0011], ["Si", 0.495, 0.0031, 0.0017], ["Si", 0.6689, 0.3354, 0.0002], ["Si", 0.8377, 0.6752, 0.9977], ["Si", 0.8283, 0.1656, 0.0004], ["C", 0.1701, 0.6714, 0.0124], ["C", 0.3312, 0.0031, 0.0154], ["C", 0.1658, 0.17, 0.0132], ["C", 0.337, 0.5035, 0.0133], ["C", 0.4982, 0.8363, 0.0141], ["C", 0.5017, 0.336, 0.0135], ["C", 0.6702, 0.6714, 0.0134], ["C", 0.8302, 0.003, 0.0153], ["C", 0.6652, 0.1683, 0.0149], ["C", 0.838, 0.5055, 0.0112], ["C", 0.9993, 0.8373, 0.0146], ["C", 0.9985, 0.3348, 0.0125], ["Si", 0.1672, 0.6671, 0.0551], ["Si", 0.3328, 0.0004, 0.0566], ["Si", 0.1667, 0.1675, 0.0556], ["Si", 0.3341, 0.5007, 0.0554], ["Si", 0.4991, 0.8333, 0.056], ["Si", 0.5003, 0.3339, 0.0556], ["Si", 0.6675, 0.6673, 0.0555], ["Si", 0.8328, 0.0006, 0.0565], ["Si", 0.6666, 0.1669, 0.0563], ["Si", 0.8348, 0.5015, 0.0547], ["Si", 0.9994, 0.8335, 0.0561], ["Si", 0.9996, 0.3338, 0.0551], ["C", 0.1667, 0.5, 0.0697], ["C", 0.3333, 0.8333, 0.0697], ["C", 0.1667, 1.0, 0.0697], ["C", 0.3333, 0.3333, 0.0697], ["C", 0.5, 0.6667, 0.0697], ["C", 0.5, 0.1667, 0.0697], ["C", 0.6667, 0.5, 0.0697], ["C", 0.8333, 0.8333, 0.0697], ["C", 0.6667, 1.0, 0.0697], ["C", 0.8333, 0.3333, 0.0697], ["C", 0.0, 0.6667, 0.0697], ["C", 0.0, 0.1667, 0.0697], ["Si", 0.1667, 0.5, 0.1118], ["Si", 0.3333, 0.8333, 0.1118], ["Si", 0.1667, 1.0, 0.1118], ["Si", 0.3333, 0.3333, 0.1118], ["Si", 0.5, 0.6667, 0.1118], ["Si", 0.5, 0.1667, 0.1118], ["Si", 0.6667, 0.5, 0.1118], ["Si", 0.8333, 0.8333, 0.1118], ["Si", 0.6667, 1.0, 0.1118], ["Si", 0.8333, 0.3333, 0.1118], ["Si", 0.0, 0.6667, 0.1118], ["Si", 0.0, 0.1667, 0.1118], ["C", 0.1667, 0.6667, 0.1258], ["C", 0.3333, 0.0, 0.1258], ["C", 0.1667, 0.1667, 0.1258], ["C", 0.3333, 0.5, 0.1258], ["C", 0.5, 0.8333, 0.1258], ["C", 0.5, 0.3333, 0.1258], ["C", 0.6667, 0.6667, 0.1258], ["C", 0.8333, 0.0, 0.1258], ["C", 0.6667, 0.1667, 0.1258], ["C", 0.8333, 0.5, 0.1258], ["C", 0.0, 0.8333, 0.1258], ["C", 0.0, 0.3333, 0.1258], ["Si", 0.1667, 0.6667, 0.1677], ["Si", 0.3333, 0.0, 0.1677], ["Si", 0.1667, 0.1667, 0.1677], ["Si", 0.3333, 0.5, 0.1677], ["Si", 0.5, 0.8333, 0.1677], ["Si", 0.5, 0.3333, 0.1677], ["Si", 0.6667, 0.6667, 0.1677], ["Si", 0.8333, 0.0, 0.1677], ["Si", 0.6667, 0.1667, 0.1677], ["Si", 0.8333, 0.5, 0.1677], ["Si", 0.0, 0.8333, 0.1677], ["Si", 0.0, 0.3333, 0.1677], ["C", 1.0, 0.5, 0.1815], ["C", 0.1667, 0.8333, 0.1815], ["C", 0.0, 0.0, 0.1815], ["C", 0.1667, 0.3333, 0.1815], ["C", 0.3333, 0.6667, 0.1815], ["C", 0.3333, 0.1667, 0.1815], ["C", 0.5, 0.5, 0.1815], ["C", 0.6667, 0.8333, 0.1815], ["C", 0.5, 1.0, 0.1815], ["C", 0.6667, 0.3333, 0.1815], ["C", 0.8333, 0.6667, 0.1815], ["C", 0.8333, 0.1667, 0.1815], ["Si", 1.0, 0.5, 0.2236], ["Si", 0.1667, 0.8333, 0.2236], ["Si", 0.0, 0.0, 0.2236], ["Si", 0.1667, 0.3333, 0.2236], ["Si", 0.3333, 0.6667, 0.2236], ["Si", 0.3333, 0.1667, 0.2236], ["Si", 0.5, 0.5, 0.2236], ["Si", 0.6667, 0.8333, 0.2236], ["Si", 0.5, 1.0, 0.2236], ["Si", 0.6667, 0.3333, 0.2236], ["Si", 0.8333, 0.6667, 0.2236], ["Si", 0.8333, 0.1667, 0.2236], ["C", 0.1667, 0.6667, 0.2376], ["C", 0.3333, 0.0, 0.2376], ["C", 0.1667, 0.1667, 0.2376], ["C", 0.3333, 0.5, 0.2376], ["C", 0.5, 0.8333, 0.2376], ["C", 0.5, 0.3333, 0.2376], ["C", 0.6667, 0.6667, 0.2376], ["C", 0.8333, 0.0, 0.2376], ["C", 0.6667, 0.1667, 0.2376], ["C", 0.8333, 0.5, 0.2376], ["C", 0.0, 0.8333, 0.2376], ["C", 0.0, 0.3333, 0.2376], ["H", 0.1667, 0.6667, 0.2613], ["H", 0.3333, 0.0, 0.2613], ["H", 0.1667, 0.1667, 0.2613], ["H", 0.3333, 0.5, 0.2613], ["H", 0.5, 0.8333, 0.2613], ["H", 0.5, 0.3333, 0.2613], ["H", 0.6667, 0.6667, 0.2613], ["H", 0.8333, 0.0, 0.2613], ["H", 0.6667, 0.1667, 0.2613], ["H", 0.8333, 0.5, 0.2613], ["H", 0.0, 0.8333, 0.2613], ["H", 0.0, 0.3333, 0.2613], ["O", 0.1815, 0.1072, 0.8783], ["O", 0.5045, 0.7567, 0.8172], ["O", 0.8478, 0.3658, 0.6941], ["Be", 0.5685, 0.6705, 0.8829], ["Be", 0.2264, 0.9928, 0.6679], ["O", 0.8129, 0.981, 0.9165], ["Be", 0.1081, 0.2953, 0.8479], ["O", 0.8151, 0.0005, 0.6912], ["O", 0.4805, 0.9569, 0.644], ["Be", 0.0922, 0.7138, 0.834], ["Be", 0.4905, 0.6826, 0.7104], ["Be", 0.6484, 0.8831, 0.9024], ["O", 0.981, 0.2115, 0.7913], ["O", 0.1045, 0.8803, 0.7426], ["O", 0.4705, 0.4945, 0.8184], ["O", 0.8109, 0.5521, 0.7857], ["O", 0.4742, 0.3322, 0.865], ["Be", 0.3142, 0.2064, 0.8553], ["Be", 0.1852, 0.0081, 0.9031], ["Be", 0.4847, 0.0122, 0.9177], ["Be", 0.7292, 0.4554, 0.7583], ["Be", 0.7421, 0.245, 0.6717], ["O", 0.9649, 0.1592, 0.8538], ["O", 0.5909, 0.69, 0.9189], ["O", 0.8667, 0.803, 0.7204], ["Be", 0.2959, 0.4205, 0.7342], ["Be", 0.4984, 0.8097, 0.6566], ["O", 0.4891, 0.2995, 0.694], ["Be", 0.9968, 0.8632, 0.9522], ["Be", 0.4932, 0.4847, 0.8532], ["Be", 0.4807, 0.0183, 0.6751], ["Be", 0.6376, 0.3233, 0.9314], ["Be", 0.9541, 0.8914, 0.7494], ["Be", 0.2919, 0.96, 0.8185], ["O", 0.5146, 0.8162, 0.6926], ["Be", 0.9087, 0.9214, 0.904], ["Be", 0.0275, 0.8151, 0.7103], ["Be", 0.631, 0.5818, 0.9359], ["Be", 0.0615, 0.9166, 0.7977], ["Be", 0.9383, 0.5206, 0.7908], ["Be", 0.0683, 0.1708, 0.7638], ["O", 0.5162, 0.8851, 0.9186], ["Be", 0.9207, 0.97, 0.7091], ["Be", 0.9825, 0.8725, 0.6569], ["Be", 0.6578, 0.9666, 0.6928], ["Be", 0.3194, 0.0129, 0.9522], ["O", 0.0441, 0.5127, 0.9608], ["Be", 0.2124, 0.0383, 0.7515], ["O", 0.1829, 0.3457, 0.6453], ["O", 0.6599, 0.8498, 0.965], ["O", 0.6738, 0.6037, 0.8666], ["O", 0.1637, 0.091, 0.7792], ["Ba", 0.8992, 0.2667, 0.9016], ["O", 0.9995, 0.663, 0.6945], ["O", 0.8983, 0.8343, 0.7836], ["Be", 0.6383, 0.8626, 0.8368], ["Be", 0.1508, 0.538, 0.8311], ["O", 0.6652, 0.8616, 0.6434], ["O", 0.1763, 0.3569, 0.9631], ["O", 0.5859, 0.6082, 0.7119], ["Be", 0.9093, 0.1263, 0.8205], ["Be", 0.0162, 0.0299, 0.8583], ["O", 0.3326, 0.1554, 0.6455], ["O", 0.6213, 0.1747, 0.9196], ["O", 0.6433, 0.3027, 0.6464], ["O", 0.9679, 0.6849, 0.8601], ["O", 0.4854, 0.0207, 0.9652], ["O", 0.6248, 0.6558, 0.7748], ["O", 0.3603, 0.6705, 0.6444], ["Be", 0.1889, 0.5015, 0.9491], ["Be", 0.4736, 0.2793, 0.752], ["O", 0.9703, 0.0454, 0.7407], ["O", 0.3315, 0.157, 0.964], ["O", 0.0361, 0.9073, 0.9186], ["O", 0.3874, 0.6102, 0.7381], ["O", 0.473, 0.4444, 0.6459], ["Be", 0.8931, 0.5231, 0.851], ["O", 0.5285, 0.509, 0.9633], ["O", 0.165, 0.8691, 0.9646], ["Be", 0.4956, 0.3016, 0.6593], ["O", 0.312, 0.1063, 0.8282], ["O", 0.4205, 0.9429, 0.8119], ["O", 0.7661, 0.5253, 0.7274], ["O", 0.6184, 0.8316, 0.8698], ["O", 0.86, 0.7029, 0.9614], ["Be", 0.4711, 0.425, 0.7081], ["O", 0.6359, 0.4508, 0.9166], ["Be", 0.742, 0.6501, 0.7178], ["O", 0.1972, 0.4995, 0.914], ["O", 0.7954, 0.1358, 0.9635], ["Be", 0.258, 0.513, 0.8825], ["Be", 0.6462, 0.4419, 0.8801], ["Be", 0.8744, 0.9236, 0.8079], ["Ba", 0.1333, 0.7069, 0.9145], ["Be", 0.3233, 0.3938, 0.6629], ["O", 0.2381, 0.7068, 0.8414], ["Be", 0.8646, 0.5105, 0.7044], ["O", 0.896, 0.8822, 0.8714], ["O", 0.35, 0.6655, 0.9616], ["Be", 0.0004, 0.6685, 0.6593], ["O", 0.6745, 0.3112, 0.9642], ["O", 0.7641, 0.4022, 0.8662], ["O", 0.6161, 0.3002, 0.7644], ["Be", 0.5172, 0.5757, 0.7487], ["Be", 0.3902, 0.7991, 0.8267], ["O", 0.3474, 0.0069, 0.6892], ["O", 0.4363, 0.4016, 0.7451], ["O", 0.1449, 0.8471, 0.6446], ["Be", 0.0905, 0.3881, 0.7787], ["O", 0.3216, 0.4141, 0.6968], ["Be", 0.8094, 0.9866, 0.9517], ["Be", 0.4044, 0.1456, 0.7076], ["Be", 0.5151, 0.765, 0.9416], ["O", 0.9613, 0.9868, 0.9655], ["O", 0.8732, 0.7014, 0.6463], ["O", 0.8245, 0.1611, 0.6452], ["O", 0.9974, 0.4638, 0.7671], ["Ba", 0.3369, 0.3352, 0.9221], ["Ba", 0.1265, 0.4869, 0.6874], ["Be", 0.7737, 0.672, 0.7818], ["O", 0.3225, 0.9992, 0.9161], ["O", 0.2273, 0.279, 0.8317], ["Ba", 0.2779, 0.7672, 0.7621], ["O", 0.1487, 0.3331, 0.7501], ["O", 0.0681, 0.9432, 0.6861], ["O", 0.77, 0.9713, 0.8171], ["O", 0.6322, 0.0977, 0.69], ["Ba", 0.5896, 0.2463, 0.8216], ["O", 0.3653, 0.1269, 0.7406], ["Be", 0.6495, 0.1494, 0.9538], ["Be", 0.8247, 0.0116, 0.6561], ["Be", 0.5313, 0.6418, 0.8032], ["O", 0.956, 0.988, 0.6415], ["Be", 0.1913, 0.1354, 0.8134], ["O", 0.409, 0.5394, 0.8746], ["Ba", 0.8125, 0.2063, 0.7423], ["Be", 0.8435, 0.7225, 0.8658], ["O", 0.213, 0.49, 0.803], ["O", 0.0082, 0.54, 0.6441], ["Be", 0.3069, 0.4283, 0.8152], ["O", 0.1378, 0.8348, 0.8084], ["O", 0.9899, 0.53, 0.8235], ["O", 0.027, 0.0011, 0.8235], ["O", 0.1304, 0.4383, 0.8597]]}, "structure_after_r2scan": {"lattice_angstrom": [[9.228, 5.328, 0.0], [-9.228, 5.328, 0.0], [0.0, 0.0, 45.045]], "sites_fractional": [["Si", 0.9989, 0.5022, 0.6084], ["Si", 0.1654, 0.838, 0.6074], ["Si", 0.9942, 0.9978, 0.6063], ["Si", 0.1678, 0.3336, 0.6095], ["Si", 0.3364, 0.6646, 0.6081], ["Si", 0.3337, 0.1635, 0.6074], ["Si", 0.4946, 0.4892, 0.6097], ["Si", 0.6663, 0.8338, 0.6074], ["Si", 0.4989, 0.9918, 0.6079], ["Si", 0.6637, 0.3287, 0.609], ["Si", 0.8375, 0.6682, 0.609], ["Si", 0.8324, 0.1653, 0.6094], ["C", 0.1682, 0.6688, 0.5955], ["C", 0.335, 0.9984, 0.594], ["C", 0.1656, 0.1651, 0.5952], ["C", 0.3334, 0.4972, 0.5945], ["C", 0.4998, 0.8296, 0.5929], ["C", 0.4993, 0.3298, 0.5938], ["C", 0.6652, 0.6625, 0.597], ["C", 0.8311, 0.0009, 0.5933], ["C", 0.6658, 0.1633, 0.5954], ["C", 0.8307, 0.4983, 0.5949], ["C", 0.9984, 0.8331, 0.593], ["C", 0.9998, 0.3336, 0.596], ["Si", 0.1672, 0.6673, 0.5529], ["Si", 0.3339, 0.9996, 0.5522], ["Si", 0.1666, 0.1667, 0.5527], ["Si", 0.3336, 0.4994, 0.5527], ["Si", 0.4999, 0.8327, 0.5519], ["Si", 0.4999, 0.3328, 0.5524], ["Si", 0.666, 0.6652, 0.5533], ["Si", 0.8326, 0.0005, 0.552], ["Si", 0.6666, 0.1659, 0.553], ["Si", 0.8324, 0.4996, 0.5528], ["Si", 0.9995, 0.8329, 0.5519], ["Si", 0.9999, 0.3332, 0.5532], ["C", 0.1667, 0.5, 0.5386], ["C", 0.3333, 0.8333, 0.5386], ["C", 0.1667, 1.0, 0.5386], ["C", 0.3333, 0.3333, 0.5386], ["C", 0.5, 0.6667, 0.5386], ["C", 0.5, 0.1667, 0.5386], ["C", 0.6667, 0.5, 0.5386], ["C", 0.8333, 0.8333, 0.5386], ["C", 0.6667, 1.0, 0.5386], ["C", 0.8333, 0.3333, 0.5386], ["C", 0.0, 0.6667, 0.5386], ["C", 0.0, 0.1667, 0.5386], ["Si", 0.1667, 0.5, 0.4966], ["Si", 0.3333, 0.8333, 0.4966], ["Si", 0.1667, 1.0, 0.4966], ["Si", 0.3333, 0.3333, 0.4966], ["Si", 0.5, 0.6667, 0.4966], ["Si", 0.5, 0.1667, 0.4966], ["Si", 0.6667, 0.5, 0.4966], ["Si", 0.8333, 0.8333, 0.4966], ["Si", 0.6667, 1.0, 0.4966], ["Si", 0.8333, 0.3333, 0.4966], ["Si", 0.0, 0.6667, 0.4966], ["Si", 0.0, 0.1667, 0.4966], ["C", 0.1667, 0.6667, 0.4826], ["C", 0.3333, 0.0, 0.4826], ["C", 0.1667, 0.1667, 0.4826], ["C", 0.3333, 0.5, 0.4826], ["C", 0.5, 0.8333, 0.4826], ["C", 0.5, 0.3333, 0.4826], ["C", 0.6667, 0.6667, 0.4826], ["C", 0.8333, 0.0, 0.4826], ["C", 0.6667, 0.1667, 0.4826], ["C", 0.8333, 0.5, 0.4826], ["C", 0.0, 0.8333, 0.4826], ["C", 0.0, 0.3333, 0.4826], ["Si", 0.1667, 0.6667, 0.4407], ["Si", 0.3333, 0.0, 0.4407], ["Si", 0.1667, 0.1667, 0.4407], ["Si", 0.3333, 0.5, 0.4407], ["Si", 0.5, 0.8333, 0.4407], ["Si", 0.5, 0.3333, 0.4407], ["Si", 0.6667, 0.6667, 0.4407], ["Si", 0.8333, 0.0, 0.4407], ["Si", 0.6667, 0.1667, 0.4407], ["Si", 0.8333, 0.5, 0.4407], ["Si", 0.0, 0.8333, 0.4407], ["Si", 0.0, 0.3333, 0.4407], ["C", 1.0, 0.5, 0.4268], ["C", 0.1667, 0.8333, 0.4268], ["C", 0.0, 0.0, 0.4268], ["C", 0.1667, 0.3333, 0.4268], ["C", 0.3333, 0.6667, 0.4268], ["C", 0.3333, 0.1667, 0.4268], ["C", 0.5, 0.5, 0.4268], ["C", 0.6667, 0.8333, 0.4268], ["C", 0.5, 1.0, 0.4268], ["C", 0.6667, 0.3333, 0.4268], ["C", 0.8333, 0.6667, 0.4268], ["C", 0.8333, 0.1667, 0.4268], ["Si", 1.0, 0.5, 0.3848], ["Si", 0.1667, 0.8333, 0.3848], ["Si", 0.0, 0.0, 0.3848], ["Si", 0.1667, 0.3333, 0.3848], ["Si", 0.3333, 0.6667, 0.3848], ["Si", 0.3333, 0.1667, 0.3848], ["Si", 0.5, 0.5, 0.3848], ["Si", 0.6667, 0.8333, 0.3848], ["Si", 0.5, 1.0, 0.3848], ["Si", 0.6667, 0.3333, 0.3848], ["Si", 0.8333, 0.6667, 0.3848], ["Si", 0.8333, 0.1667, 0.3848], ["C", 0.1667, 0.6667, 0.3708], ["C", 0.3333, 0.0, 0.3708], ["C", 0.1667, 0.1667, 0.3708], ["C", 0.3333, 0.5, 0.3708], ["C", 0.5, 0.8333, 0.3708], ["C", 0.5, 0.3333, 0.3708], ["C", 0.6667, 0.6667, 0.3708], ["C", 0.8333, 0.0, 0.3708], ["C", 0.6667, 0.1667, 0.3708], ["C", 0.8333, 0.5, 0.3708], ["C", 0.0, 0.8333, 0.3708], ["C", 0.0, 0.3333, 0.3708], ["H", 0.1667, 0.6667, 0.347], ["H", 0.3333, 0.0, 0.347], ["H", 0.1667, 0.1667, 0.347], ["H", 0.3333, 0.5, 0.347], ["H", 0.5, 0.8333, 0.347], ["H", 0.5, 0.3333, 0.347], ["H", 0.6667, 0.6667, 0.347], ["H", 0.8333, 0.0, 0.347], ["H", 0.6667, 0.1667, 0.347], ["H", 0.8333, 0.5, 0.347], ["H", 0.0, 0.8333, 0.347], ["H", 0.0, 0.3333, 0.347], ["Si", 0.0075, 0.5022, 0.997], ["Si", 0.1658, 0.8378, 0.0015], ["Si", 0.9944, 0.0011, 0.0017], ["Si", 0.1687, 0.3357, 0.9994], ["Si", 0.3381, 0.6681, 0.9989], ["Si", 0.333, 0.1672, 0.0004], ["Si", 0.506, 0.5025, 0.9992], ["Si", 0.664, 0.8341, 0.0014], ["Si", 0.4951, 0.0008, 0.0019], ["Si", 0.6688, 0.3333, 0.0005], ["Si", 0.8371, 0.6724, 0.9981], ["Si", 0.8288, 0.1635, 0.0005], ["C", 0.1697, 0.6694, 0.0126], ["C", 0.3315, 0.0014, 0.0155], ["C", 0.1657, 0.168, 0.0133], ["C", 0.3368, 0.5015, 0.0135], ["C", 0.4982, 0.8345, 0.0142], ["C", 0.5016, 0.3341, 0.0135], ["C", 0.6695, 0.6691, 0.0136], ["C", 0.8301, 0.0007, 0.0153], ["C", 0.6654, 0.1664, 0.0149], ["C", 0.8377, 0.5032, 0.0114], ["C", 0.9993, 0.8355, 0.0148], ["C", 0.9987, 0.3326, 0.0127], ["Si", 0.1672, 0.6668, 0.0552], ["Si", 0.3329, 0.0001, 0.0566], ["Si", 0.1666, 0.1671, 0.0557], ["Si", 0.3342, 0.5004, 0.0554], ["Si", 0.499, 0.833, 0.0561], ["Si", 0.5002, 0.3334, 0.0556], ["Si", 0.6674, 0.6669, 0.0556], ["Si", 0.8326, 0.0002, 0.0565], ["Si", 0.6665, 0.1664, 0.0563], ["Si", 0.8347, 0.501, 0.0548], ["Si", 0.9994, 0.8333, 0.0562], ["Si", 0.9994, 0.3332, 0.0552], ["C", 0.1667, 0.5, 0.0697], ["C", 0.3333, 0.8333, 0.0697], ["C", 0.1667, 1.0, 0.0697], ["C", 0.3333, 0.3333, 0.0697], ["C", 0.5, 0.6667, 0.0697], ["C", 0.5, 0.1667, 0.0697], ["C", 0.6667, 0.5, 0.0697], ["C", 0.8333, 0.8333, 0.0697], ["C", 0.6667, 1.0, 0.0697], ["C", 0.8333, 0.3333, 0.0697], ["C", 0.0, 0.6667, 0.0697], ["C", 0.0, 0.1667, 0.0697], ["Si", 0.1667, 0.5, 0.1118], ["Si", 0.3333, 0.8333, 0.1118], ["Si", 0.1667, 1.0, 0.1118], ["Si", 0.3333, 0.3333, 0.1118], ["Si", 0.5, 0.6667, 0.1118], ["Si", 0.5, 0.1667, 0.1118], ["Si", 0.6667, 0.5, 0.1118], ["Si", 0.8333, 0.8333, 0.1118], ["Si", 0.6667, 1.0, 0.1118], ["Si", 0.8333, 0.3333, 0.1118], ["Si", 0.0, 0.6667, 0.1118], ["Si", 0.0, 0.1667, 0.1118], ["C", 0.1667, 0.6667, 0.1258], ["C", 0.3333, 0.0, 0.1258], ["C", 0.1667, 0.1667, 0.1258], ["C", 0.3333, 0.5, 0.1258], ["C", 0.5, 0.8333, 0.1258], ["C", 0.5, 0.3333, 0.1258], ["C", 0.6667, 0.6667, 0.1258], ["C", 0.8333, 0.0, 0.1258], ["C", 0.6667, 0.1667, 0.1258], ["C", 0.8333, 0.5, 0.1258], ["C", 0.0, 0.8333, 0.1258], ["C", 0.0, 0.3333, 0.1258], ["Si", 0.1667, 0.6667, 0.1677], ["Si", 0.3333, 0.0, 0.1677], ["Si", 0.1667, 0.1667, 0.1677], ["Si", 0.3333, 0.5, 0.1677], ["Si", 0.5, 0.8333, 0.1677], ["Si", 0.5, 0.3333, 0.1677], ["Si", 0.6667, 0.6667, 0.1677], ["Si", 0.8333, 0.0, 0.1677], ["Si", 0.6667, 0.1667, 0.1677], ["Si", 0.8333, 0.5, 0.1677], ["Si", 0.0, 0.8333, 0.1677], ["Si", 0.0, 0.3333, 0.1677], ["C", 1.0, 0.5, 0.1815], ["C", 0.1667, 0.8333, 0.1815], ["C", 0.0, 0.0, 0.1815], ["C", 0.1667, 0.3333, 0.1815], ["C", 0.3333, 0.6667, 0.1815], ["C", 0.3333, 0.1667, 0.1815], ["C", 0.5, 0.5, 0.1815], ["C", 0.6667, 0.8333, 0.1815], ["C", 0.5, 1.0, 0.1815], ["C", 0.6667, 0.3333, 0.1815], ["C", 0.8333, 0.6667, 0.1815], ["C", 0.8333, 0.1667, 0.1815], ["Si", 1.0, 0.5, 0.2236], ["Si", 0.1667, 0.8333, 0.2236], ["Si", 0.0, 0.0, 0.2236], ["Si", 0.1667, 0.3333, 0.2236], ["Si", 0.3333, 0.6667, 0.2236], ["Si", 0.3333, 0.1667, 0.2236], ["Si", 0.5, 0.5, 0.2236], ["Si", 0.6667, 0.8333, 0.2236], ["Si", 0.5, 1.0, 0.2236], ["Si", 0.6667, 0.3333, 0.2236], ["Si", 0.8333, 0.6667, 0.2236], ["Si", 0.8333, 0.1667, 0.2236], ["C", 0.1667, 0.6667, 0.2376], ["C", 0.3333, 0.0, 0.2376], ["C", 0.1667, 0.1667, 0.2376], ["C", 0.3333, 0.5, 0.2376], ["C", 0.5, 0.8333, 0.2376], ["C", 0.5, 0.3333, 0.2376], ["C", 0.6667, 0.6667, 0.2376], ["C", 0.8333, 0.0, 0.2376], ["C", 0.6667, 0.1667, 0.2376], ["C", 0.8333, 0.5, 0.2376], ["C", 0.0, 0.8333, 0.2376], ["C", 0.0, 0.3333, 0.2376], ["H", 0.1667, 0.6667, 0.2613], ["H", 0.3333, 0.0, 0.2613], ["H", 0.1667, 0.1667, 0.2613], ["H", 0.3333, 0.5, 0.2613], ["H", 0.5, 0.8333, 0.2613], ["H", 0.5, 0.3333, 0.2613], ["H", 0.6667, 0.6667, 0.2613], ["H", 0.8333, 0.0, 0.2613], ["H", 0.6667, 0.1667, 0.2613], ["H", 0.8333, 0.5, 0.2613], ["H", 0.0, 0.8333, 0.2613], ["H", 0.0, 0.3333, 0.2613], ["O", 0.1823, 0.0956, 0.8791], ["O", 0.5012, 0.7363, 0.8168], ["O", 0.8711, 0.3391, 0.6964], ["Be", 0.5677, 0.6598, 0.8831], ["Be", 0.2726, 0.0058, 0.6605], ["O", 0.8124, 0.9728, 0.9166], ["Be", 0.1056, 0.2704, 0.849], ["O", 0.8182, 0.9755, 0.6925], ["O", 0.4893, 0.9573, 0.6438], ["Be", 0.0994, 0.6973, 0.8367], ["Be", 0.4932, 0.6584, 0.7113], ["Be", 0.6467, 0.8729, 0.9024], ["O", 0.9808, 0.1875, 0.7931], ["O", 0.1035, 0.8468, 0.7444], ["O", 0.4697, 0.4758, 0.8193], ["O", 0.8061, 0.5208, 0.7872], ["O", 0.4766, 0.3205, 0.8667], ["Be", 0.3183, 0.1937, 0.8564], ["Be", 0.1864, 0.9987, 0.9041], ["Be", 0.4858, 0.0063, 0.9186], ["Be", 0.7192, 0.4174, 0.7608], ["Be", 0.7799, 0.2116, 0.6748], ["O", 0.9611, 0.136, 0.8546], ["O", 0.5923, 0.6846, 0.9188], ["O", 0.8564, 0.764, 0.7261], ["Be", 0.2927, 0.3971, 0.7352], ["Be", 0.5023, 0.7983, 0.6567], ["O", 0.4886, 0.2885, 0.6933], ["Be", 0.997, 0.8589, 0.9531], ["Be", 0.4941, 0.4705, 0.854], ["Be", 0.5, 0.0204, 0.6748], ["Be", 0.6418, 0.32, 0.9318], ["Be", 0.955, 0.8616, 0.7521], ["Be", 0.3069, 0.9478, 0.8248], ["O", 0.5162, 0.7906, 0.6928], ["Be", 0.9069, 0.9098, 0.9049], ["Be", 0.0138, 0.7825, 0.7122], ["Be", 0.6319, 0.5778, 0.9364], ["Be", 0.0718, 0.8944, 0.8001], ["Be", 0.9339, 0.4924, 0.7927], ["Be", 0.0741, 0.142, 0.7647], ["O", 0.5168, 0.8788, 0.9186], ["Be", 0.9245, 0.9373, 0.7094], ["Be", 0.0021, 0.866, 0.6577], ["Be", 0.6607, 0.9386, 0.6937], ["Be", 0.32, 0.0086, 0.953], ["O", 0.0445, 0.5084, 0.9611], ["Be", 0.2117, 0.0066, 0.7516], ["O", 0.1827, 0.3443, 0.6457], ["O", 0.6592, 0.8452, 0.9651], ["O", 0.6744, 0.5917, 0.8668], ["O", 0.1686, 0.0648, 0.7803], ["Ba", 0.9056, 0.2573, 0.9038], ["O", 0.9755, 0.6275, 0.6953], ["O", 0.9054, 0.8053, 0.7868], ["Be", 0.6375, 0.8458, 0.8361], ["Be", 0.1475, 0.5126, 0.8335], ["O", 0.6671, 0.8531, 0.6438], ["O", 0.1774, 0.3523, 0.9634], ["O", 0.5871, 0.5825, 0.7134], ["Be", 0.9063, 0.1017, 0.8215], ["Be", 0.0178, 0.0123, 0.8594], ["O", 0.3447, 0.1588, 0.6442], ["O", 0.623, 0.1701, 0.9199], ["O", 0.6475, 0.3172, 0.6451], ["O", 0.9713, 0.6727, 0.861], ["O", 0.4851, 0.0175, 0.9653], ["O", 0.6273, 0.6327, 0.776], ["O", 0.3596, 0.6695, 0.6441], ["Be", 0.1911, 0.497, 0.9496], ["Be", 0.464, 0.2516, 0.754], ["O", 0.9718, 0.0156, 0.7426], ["O", 0.3312, 0.1533, 0.9642], ["O", 0.0363, 0.8996, 0.9194], ["O", 0.3908, 0.5904, 0.7398], ["O", 0.4714, 0.4435, 0.646], ["Be", 0.8958, 0.5104, 0.8526], ["O", 0.5274, 0.5057, 0.9635], ["O", 0.1649, 0.8659, 0.9651], ["Be", 0.5057, 0.3064, 0.6587], ["O", 0.3207, 0.0954, 0.8296], ["O", 0.4405, 0.9353, 0.827], ["O", 0.7559, 0.4799, 0.7293], ["O", 0.6133, 0.8194, 0.8694], ["O", 0.8597, 0.6991, 0.9618], ["Be", 0.4682, 0.4061, 0.7089], ["O", 0.6395, 0.4478, 0.9174], ["Be", 0.7395, 0.6121, 0.7203], ["O", 0.1989, 0.4945, 0.9144], ["O", 0.7955, 0.1317, 0.9635], ["Be", 0.2583, 0.5032, 0.8828], ["Be", 0.6485, 0.433, 0.8813], ["Be", 0.8822, 0.8997, 0.8097], ["Ba", 0.1298, 0.6976, 0.9167], ["Be", 0.3213, 0.3842, 0.6633], ["O", 0.2387, 0.6787, 0.8451], ["Be", 0.8611, 0.4703, 0.7075], ["O", 0.8947, 0.8663, 0.8726], ["O", 0.3494, 0.6623, 0.9618], ["Be", 0.9453, 0.6106, 0.6612], ["O", 0.6758, 0.3076, 0.9645], ["O", 0.7689, 0.3927, 0.8687], ["O", 0.6014, 0.2662, 0.7682], ["Be", 0.5186, 0.5515, 0.7499], ["Be", 0.3989, 0.779, 0.8347], ["O", 0.3608, 0.0044, 0.6869], ["O", 0.4332, 0.3781, 0.7462], ["O", 0.155, 0.8694, 0.6434], ["Be", 0.0866, 0.3578, 0.7808], ["O", 0.3204, 0.4015, 0.6976], ["Be", 0.8084, 0.98, 0.9519], ["Be", 0.403, 0.1351, 0.7067], ["Be", 0.5146, 0.7604, 0.9421], ["O", 0.9613, 0.9836, 0.9656], ["O", 0.8749, 0.6907, 0.6456], ["O", 0.8312, 0.1494, 0.6465], ["O", 0.9968, 0.4374, 0.7694], ["Ba", 0.339, 0.3289, 0.9229], ["Ba", 0.1567, 0.5179, 0.686], ["Be", 0.7756, 0.6461, 0.7831], ["O", 0.3235, 0.992, 0.917], ["O", 0.2267, 0.2588, 0.8324], ["Ba", 0.2662, 0.7058, 0.7711], ["O", 0.1489, 0.3071, 0.7522], ["O", 0.0389, 0.9098, 0.6903], ["O", 0.7734, 0.9448, 0.8172], ["O", 0.6452, 0.0769, 0.6912], ["Ba", 0.5988, 0.2243, 0.8255], ["O", 0.3592, 0.1072, 0.7391], ["Be", 0.6498, 0.1457, 0.9544], ["Be", 0.8313, 0.9925, 0.6571], ["Be", 0.533, 0.6217, 0.8038], ["O", 0.9629, 0.978, 0.6423], ["Be", 0.1965, 0.1151, 0.8144], ["O", 0.4095, 0.528, 0.8748], ["Ba", 0.8247, 0.1733, 0.743], ["Be", 0.8442, 0.7084, 0.8663], ["O", 0.2106, 0.4681, 0.8046], ["O", 0.9961, 0.5197, 0.6443], ["Be", 0.3068, 0.4078, 0.8165], ["O", 0.1569, 0.8224, 0.8121], ["O", 0.9927, 0.5132, 0.8252], ["O", 0.0344, 0.9802, 0.8253], ["O", 0.1275, 0.4116, 0.8612]]}, "definitions": "The barrier for holes is the channel's valence edge less the insulator's, and that for electrons is the insulator's conduction edge less the channel's. By our own rule, the glass's valence edge passes over one filled level for every 20 anions, which in oxides usually puts it 0.2 to 0.7 eV under the highest, and with nitrogen can put it further. Its conduction edge passes over up to as many empty levels that are spread over fewer than ten atoms.", "run_times": ["r²SCAN and HSE06 on the channel's crystal (8 atoms): 8 s on 16 vCPUs (Intel Xeon).", "melt, quench and vibrations of the glass with PET-MAD, 6 runs (142 atoms): 3,108 to 4,304 s each on 4 vCPUs (AMD EPYC).", "r²SCAN relaxation of the glass in the DFT code, 6 runs (142 atoms): 207 to 652 s each on 16 vCPUs (Intel Xeon).", "levels of the glass in the DFT code, once with HSE06 and twice with dielectric-dependent PBE0, 6 runs (142 atoms): 235 to 383 s each on 16 vCPUs (Intel Xeon).", "melt and quench of the insulator on the channel with PET-MAD, 10 runs (312 atoms): 708 to 2,829 s each on 16 vCPUs (AMD EPYC, Intel Xeon).", "r²SCAN relaxation of the stack in the DFT code, 10 runs (408 atoms): 236 to 445 s each on 16 vCPUs (Intel Xeon)."]}